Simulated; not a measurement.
{"formula": "Zr2TiInC", "space_group": "P4/mmm", "property": "Bader charges", "method": {"name": "r²SCAN, with Bader's analysis of the density", "program": "our DFT code", "known_error": "In our tests on over 100 crystals, our DFT code's and VASP's mean charges of an element differed by 0.01 e in the median, and by about 0.3 e at most, in perchlorates, where our DFT code's match a calculation with all the electrons."}, "notes": ["A Bader charge is not an oxidation state: in a salt it's usually smaller, and in an alloy it also counts how the atoms share the space.", "Our own script averages the atoms' charges, and gives any maximum of the density on a bond between two like atoms of a non-metal or metalloid to those atoms.", "Electrons between the atoms, as in an electride, count as an atom's unless the density has a maximum there.", "The remaining notes are on the crystal's structure and ground state.", "r²SCAN can give a metal moments that are too large, or that the real one lacks, and can choose the wrong order."], "caution": "The crystal's structure or ground state is in some doubt; see the notes after the results.", "structure": {"cell": {"a": 4.605, "c": 4.21}, "sites": [["Zr", "2e", 0, 0.5, 0.5], ["Ti", "1a", 0, 0, 0], ["In", "1c", 0.5, 0.5, 0], ["C", "1b", 0, 0, 0.5]], "relaxed_in": "r²SCAN", "starting_structure": "a calculated one from the Alexandria database"}, "values": {"mean_charges_e": {"Zr": 1.38, "Ti": 1.17, "In": -1.56, "C": -2.36}, "mean_basin_volumes_Å3": {"Zr": 15.8, "Ti": 12.6, "In": 30.1, "C": 15.0}}, "ground_state": {"method": "r²SCAN", "program": "our DFT code", "energy_above_hull_meV_per_atom": 23, "magnetic_order": "ferromagnetic", "kind_of_order_is_decided_in_this_method": false}, "notes_on_the_results": {"notes": ["The remaining notes are on the crystal's structure and ground state.", "The magnetic order is undecided, since the lowest states are too close to rank with confidence."]}, "run_times": {"this_property": ["Our DFT code, r²SCAN single point with Bader charges (5 atoms, 1,024 k-points, spin-polarised): 43 s on 4 vCPUs (AMD EPYC)."]}}